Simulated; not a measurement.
{"formula": "LiAg2IBr6", "space_group": "P1", "property": "Bader charges", "method": {"name": "r²SCAN+rVV10, with Bader's analysis of the density", "program": "our DFT code", "known_error": "In our tests on over 100 crystals, our DFT code's and VASP's mean charges of an element differed by 0.01 e in the median, and by about 0.3 e at most, in perchlorates, where our DFT code's match a calculation with all the electrons."}, "notes": ["Sites are numbered by element in the order of the structure's list, and are given only where an element's atoms differ by 0.05 e or more.", "A Bader charge is not an oxidation state: in a salt it's usually smaller, and in an alloy it also counts how the atoms share the space.", "Our own script averages the atoms' charges, and gives any maximum of the density on a bond between two like atoms of a non-metal or metalloid to those atoms.", "The values leave out spin–orbit coupling."], "caution": "The crystal's structure or ground state is in some doubt; see the notes after the results.", "values": {"mean_charges_e": {"Li": 0.91, "Ag": 0.54, "I": 0.74, "Br": -0.45}, "charges_of_unlike_sites_e": {"Br1": -0.44, "Br2": -0.39, "Br3": -0.59, "Br4": -0.58, "Br5": -0.31, "Br6": -0.4}, "mean_basin_volumes_Å3": {"Li": 3.9, "Ag": 21.6, "I": 30.6, "Br": 34.6}}, "structure": {"cell": {"a": 7.582, "b": 7.162, "c": 6.578, "alpha": 93.26, "beta": 65.14, "gamma": 66.78}, "sites": [["Li", "1a", 0, 0, 0], ["Ag", "1a", 0.4192, 0.3843, 0.8397], ["Ag", "1a", 0.4053, 0.9368, 0.3038], ["I", "1a", 0.9909, 0.507, 0.5078], ["Br", "1a", 0.1859, 0.2301, 0.745], ["Br", "1a", 0.1911, 0.7218, 0.5732], ["Br", "1a", 0.3772, 0.7672, -0.0454], ["Br", "1a", 0.6077, 0.1512, 0.0647], ["Br", "1a", 0.8026, 0.7606, 0.2958], ["Br", "1a", 0.8329, 0.2433, 0.4406]], "relaxed_in": "r²SCAN+rVV10", "starting_structure": "a calculated one from the Alexandria database"}, "ground_state": {"method": "r²SCAN+rVV10", "program": "our DFT code", "energy_above_hull_meV_per_atom": 66, "magnetic_order": "none"}, "notes_on_the_results": {"notes": ["The remaining notes are on the crystal's structure and ground state.", "The crystal's relaxation moved far from the starting structure.", "At its size, the gap in r²SCAN+rVV10 is typically 20 to 40% too narrow, by our tests, and can be under half the real one."]}, "run_times": {"this_property": ["Our DFT code, r²SCAN+rVV10 single point with Bader charges (10 atoms, 150 k-points): 40 s on 16 vCPUs (Intel Xeon)."]}}